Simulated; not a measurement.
{"formula": "Ni2RhAl3", "space_group": "P4/mmm", "property": "optical response and colour of a metal", "method": {"name": "r²SCAN", "program": "dft", "known_error": "In our tests on 21 metals, its reflectance near 633 nm missed the measured one by 4 percentage points in the median, but by 19 to 28 in copper, TiN and AuAl₂, and in an earlier test by 38 in VN."}, "notes": ["The spectrum is that of independent particles, without local fields or spin–orbit coupling. The free electrons' damping isn't calculated, but taken as 0.1 eV. The transitions between bands are smeared by 0.1 eV, and their lifetimes, which would smooth peaks and dips, are left out.", "A reflectance is a flat surface's at normal incidence, and the colour is that of its mirror reflection in daylight. They and ε are means over polarisations. The film is free-standing and has that mean ε, and the sunlight is AM1.5G. The sphere is far smaller than the wavelength, and a value for a range is a mean over photon energy. The dip is the lowest clear local minimum from 390 to 750 nm, and its place is only rough.", "The lowest plasmon is taken as the first energy at which ε₁ rises through zero with an ε₂ under 2, or under 5 if that zero is sharp. The strongest peak of energy loss can lie far higher. Over 8 eV ε₁ often grazes zero, so the plasmon can be many eV wide, and another zero could have counted. Its energy hasn't been tested against measurement."], "structure": {"cell": {"a": 2.905, "c": 8.724}, "sites": [["Ni", "2g", 0, 0, 0.3377], ["Rh", "1a", 0, 0, 0], ["Al", "1d", 0.5, 0.5, 0.5], ["Al", "2h", 0.5, 0.5, 0.1768]], "relaxed_in": "r²SCAN", "starting_structure": "a calculated one from the Alexandria database"}, "values": {"unscreened_plasma_energy_of_free_electrons_eV": 5.79, "least_unscreened_plasma_energy_over_polarisations_eV": 5.73, "polarisation_of_plasmon_and_onset": "none, as they are those of the mean ε", "lowest_plasmon_eV": 19.67, "interband_onset_eV": null, "reflectance_percent": {"450 nm": 40, "550 nm": 41, "633 nm": 49, "650 nm": 52}, "permittivity_at_633_nm": {"ε1": -3.0, "ε2": 8.8}, "dip_in_reflectance": {"wavelength_nm": 410, "reflectance_percent": 35}, "interband_ε2": {"0.5 eV": 41, "0.75 eV": 32, "1 eV": 22, "1.25 eV": 23, "1.5 eV": 13, "2 eV": 8.4, "3 eV": 8.3, "5 eV": 7.7}, "plasmonic_quality_−ε1/ε2_at_633_nm": 0.34, "colour_CIELAB": {"L*": 71, "a*": 3, "b*": 4, "C*": 5}, "sunlight_absorbed_by_an_opaque_piece_percent": 40, "daylight_through_a_10_nm_film_percent": 42, "width_of_hyperbolic_range_eV": 0.0, "absorption_of_a_small_sphere_in_water_um2_per_um3": {"400 to 700 nm": 24, "700 to 1350 nm": 6.4}, "mean_interband_ε2_from_800_to_2500_nm": 25}, "ground_state": {"method": "r²SCAN", "program": "dft", "energy_above_hull_meV_per_atom": 16, "magnetic_order": "none"}, "notes_on_the_results": {"notes": ["The free electrons' plasma energy is 5.79 eV (5.8 across c and 5.7 along c). The mean ε₁ first rises through zero at 2.20 eV, but with an ε₂ of 9.6 that is too damped to count as a plasmon. The lowest zero that is sharp, or has little loss, is the plasmon at 19.67 eV.", "Up to 8 eV, the mean ε₂ of the transitions between bands has a local peak of 10 at 2.5 eV. It is already over 1 at 0.3 eV, the lowest energy that is looked at, so no onset is given. A clear window, in which it stays under 1 just above the plasmon, is looked for only where the plasmon lies under 5 eV.", "At 633 nm, depending on the polarisation, it reflects 47% across c and 54% along c, a contrast of 7 points.", "The absorption of a small sphere of it in water has no strong, clear peak between 0.5 and 5 eV. The sphere's plasmon needs ε₁ near −3.5 and a small ε₂.", "From 2.12 eV to 2.63 eV, ε₁ is negative for one polarisation and positive for another, and that is the widest of several such stretches. But to count as hyperbolic it has to be larger in size than ε₂ in both, and no such range is 0.05 eV wide. Within that stretch it comes nearest at 2.27 eV, where ε is 1.1 + 10i across c and −0.95 + 8.9i along c."]}, "run_times": {"this_property": ["r²SCAN single point with independent-particle optics (6 atoms, 768 k-points, 192-point k-mesh for the optics, 72 bands, k·p interpolation between the k-points): 39 s on 4 vCPUs (AMD EPYC)."]}}